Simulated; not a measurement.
{"formula": "K4La3US8", "space_group": "R-3m", "property": "magnetic ordering temperature, exchange couplings and magnons", "method": {"name": "r²SCAN+rVV10 fit to collinear orders' energies, with a classical Monte Carlo", "program": "The DFT code and UppASD 6.0.2", "known_error": "Our tests had too few crystals with such spins to give its error."}, "notes": ["These values belong to the calculated collinear order, which may well not be the real one, and another order would have others.", "The couplings are from the energies of collinear orders, with the relaxed crystal held. 6 runs were made, in cells of up to 32 atoms. The k-meshes have 24 to 25 points.", "The Curie–Weiss temperature is much rougher than an ordering temperature, and can have the wrong sign where couplings compete.", "With the same couplings, quantum spins S would have mean-field and Curie–Weiss temperatures (S + 1)/S times as large as these classical ones.", "The remaining notes are on the crystal's structure and ground state.", "A partly filled 5f shell has several states in r²SCAN, and a calculation can end in one that is up to 0.1 eV per atom above the lowest, with another gap and another ranking of the magnetic orders.", "The ground state's moments on uranium are the spins alone, without the orbital moments that spin–orbit coupling brings. The real moments on uranium, and their order, may be quite different, or they may vanish.", "r²SCAN puts the filled 5f levels of uranium too high and the empty ones too low, so the real gap may be much wider than r²SCAN's.", "With spin–orbit coupling a gap in r²SCAN+rVV10 is usually too narrow, so it needn't be nearer the real one than the gap without.", "r²SCAN+rVV10 can choose the wrong magnetic order, or give one to a crystal that really has none."], "caution": "Some of these results are doubtful; see the notes after them.", "values": {"neel_temperature_K": null}, "structure": {"cell": {"a": 8.475, "c": 21.807}, "sites": [["K", "3a", 0, 0, 0], ["K", "9e", 0.5, 0, 0], ["La", "9d", 0.5, 0, 0.5], ["U", "3b", 0, 0, 0.5], ["S", "6c", 0, 0, 0.2378], ["S", "18h", 0.1634, 0.8366, 0.5702]], "relaxed_in": "r²SCAN+rVV10", "starting_structure": "a calculated one from the Alexandria database"}, "ground_state": {"method": "r²SCAN+rVV10", "program": "dft", "energy_above_hull_meV_per_atom": 4, "magnetic_order": "antiferromagnetic", "kind_of_order_is_decided_in_this_method": false}, "notes_on_the_results": {"notes": ["Because of the f moments of U, none of the figures below is given as a value.", "They are fitted to E = −Σ J e·e over pairs of unit vectors, so a positive J favours parallel spins. There are 2 couplings, out to 8.8 Å, which take in those of longer bonds. Of the couplings, 1 is too small to tell from none, and taken as none. The fit misses the energies by 0.02 meV per spin, where those energies span 0.86 meV per spin. The spins are U 3.0 μB, by the orders' net moments. Spin–orbit coupling is left out, and the functional describes the f moments of U badly, so what follows may be far from the truth. One of the orders lies 0.86 meV per spin below the calculated order.", "The chief couplings in meV, each with the first atom's number of such neighbours and how their spins lie: U–U +0.21 (6 at 8.48 Å, 67% opposed).", "All of one atom's couplings add up to: U −0.42 meV. In such a sum each counts as positive where it favours this order. In the model, parallel spins lie 0.84 meV per spin below this order, with the structure held.", "Cooled in UppASD, the model ends in a spiral or canted state, 0.84 meV per spin below this order. In that state the U–U pairs at 8.48 Å that are opposed in this order have a mean cosine of +1.00.", "In a classical Monte Carlo (UppASD) the cooled state orders at 2.3 K, against 4.9 K in mean field. That state isn't the collinear order that was calculated. In one direction its order has next to no stiffness, since its layers or chains are hardly coupled or since couplings cancel, and a lone layer or chain of such spins never quite orders. So the Monte Carlo's figure is only an estimate: the temperature at which the order spreads across the finite sample that was simulated, or across one of its layers. Whether and where the real crystal orders would depend on its anisotropy and on quantum fluctuations, which are left out. The Curie–Weiss temperature is +4.9 K for these classical spins.", "The remaining notes are on the crystal's structure and ground state.", "The magnetic order is undecided, since the lowest states are too close to rank with confidence. The spins lie 8.5 Å or more apart and hardly couple, so they would be paramagnetic at all but the lowest temperatures.", "The gap depends on the order: in r²SCAN+rVV10 and on the same k-points, another state, with a net moment of 3.0 μB per formula unit, has a gap that is 0.10 eV narrower.", "The ground state's band edges weren't searched for again with spin–orbit coupling, so its gap with that may be too wide."]}, "run_times": {"this_property": ["r²SCAN+rVV10 single point, 6 runs (32 atoms, spin-polarised): from 76 s (25 k-points) to 7.5 min (24 k-points) on 16 vCPUs, summing to 19 min.", "UppASD, classical Heisenberg Monte Carlo temperature scan with the model's ground state (2 spins and 6 couplings per cell, supercells of some thousands of spins): 21 s on 16 vCPUs (Intel Xeon).", "Together these used 5.1 vCPU-hours."]}}